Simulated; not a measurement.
{"formula": "BaSr2AlO4F", "space_group": "I4/mcm", "property": "point defect", "of": {"defect": "O vacancy"}, "method": {"name": "HSE06 supercell at one k-point, with the atoms held where r²SCAN left them after a search in PBEsol, and corrected for its size", "program": "VASP 6.6.1, with our DFT code for the band gap and the permittivities, and pydefect 0.10.1 for the correction", "known_error": "Seven anion vacancies' levels were 0.5 eV from measured ones on average."}, "notes": ["Charges from +2 to −4 were calculated, in a supercell of 72 atoms whose images lie 9.8 Å apart. There, at one mean-value k-point, away from Γ, VASP relaxed 14 defect structures with PBEsol, and then, with r²SCAN, the best at each charge that the defect held. A relaxation stops, often at its first step in the second functional, once it is predicted to gain under 4 meV more in the first or 8 meV in the second, and that gain is counted. One that runs out of steps may have up to 50 meV left. The size correction (after Kumagai and Oba) uses a static permittivity of 12.2 to 13.9 by axis.", "VASP then ran HSE06 on six of the defect's structures and on the perfect cell, with the atoms held. Those are the states that were stable in r²SCAN or might become so, and the hybrid hasn't tested any other charge. The valence-band top is the perfect cell's highest level, moved by r²SCAN's step from its k-point to the true top, and the gap of 6.1 eV is HSE06's by our DFT code.", "The remaining notes are on the crystal's structure and ground state.", "The gap in r²SCAN is typically 20 to 30% too narrow, by our tests."], "caution": "Some of these results are doubtful; see the notes after them.", "structure": {"cell": {"a": 6.901, "c": 11.206}, "sites": [["Ba", "4a", 0, 0, 0.25], ["Sr", "8h", 0.1688, 0.6688, 0], ["Al", "4b", 0, 0.5, 0.25], ["O", "16l", 0.1385, 0.6385, 0.3535], ["F", "4c", 0, 0, 0]], "relaxed_in": "r²SCAN", "starting_structure": "a calculated one from the Materials Cloud three-dimensional crystals database, as copied in the data set Massive Atomic Diversity"}, "values": {"host_band_gap_eV": 6.12, "stable_charges": [2, 1, 0, -1], "transition_levels": [{"charges": "+2/+1", "above_valence_band_eV": 2.45, "below_conduction_band_eV": 3.67}, {"charges": "+1/0", "above_valence_band_eV": 3.28, "below_conduction_band_eV": 2.84}, {"charges": "0/-1", "above_valence_band_eV": 5.97, "below_conduction_band_eV": 0.15}]}, "ground_state": {"method": "r²SCAN", "program": "our DFT code", "energy_above_hull_meV_per_atom": 0, "magnetic_order": "none"}, "notes_on_the_results": {"notes": ["As the Fermi level rises through the gap, the defect's charge goes from +2 to +1, then 0, then −1. (+2/+1) lies 2.45 eV above the valence-band top and 3.67 eV below the conduction-band bottom. (+1/0) lies 3.28 eV above the valence-band top and 2.84 eV below the conduction-band bottom. (0/−1) lies 5.97 eV above the valence-band top and 0.15 eV below the conduction-band bottom.", "Counting from the valence-band top, the study from r²SCAN's energies, in the same gap, has (+2/+1) at 2.39 eV; (+1/0) at 3.35 eV; (0/−1) at 5.93 eV.", "At a charge of +2, its nearest Al (at first 1.78 Å away) moves about 0.4 Å outwards. At a charge of +1, with one unpaired electron and 59% of the atoms' spin on one Al and three O, its nearest Al (at first 1.78 Å away) moves about 0.1 Å outwards. At a charge of 0, its nearest Al (at first 1.78 Å away) moves about 0.1 Å inwards. At a charge of −1, with one unpaired electron and 62% of the atoms' spin on two Sr, two Ba and one Al, its nearest Al (at first 1.78 Å away) moves by under 0.05 Å on average.", "In the study in r²SCAN, the last electron at a charge of −1 is bound hardly more deeply, if at all, than one that traps itself in the perfect crystal, which gains perhaps 0.17 eV with its self-interaction avoided. So it may belong or pass to the host, and that charge may not be stable. HSE06 often makes so wide a gap too narrow, by a few tenths of an eV or, in the widest, by over 2 eV, so levels may lie further from one edge or both than is given, and one just inside the true gap may be missed."]}, "run_times": {"this_property": ["Our DFT code, r²SCAN single point (18 atoms, 32 k-points): 8 s on 4 vCPUs (AMD EPYC).", "Our DFT code, HSE06 single point with band energies (18 atoms, 3×3×3 k-mesh, bands at 2 k-points): 40 s on 16 vCPUs (AMD EPYC).", "Our DFT code, r²SCAN single point with band energies (18 atoms, 75 k-points, bands at 4 k-points): 9 s on 4 vCPUs (AMD EPYC).", "Our DFT code, r²SCAN DFPT Γ-point phonons, permittivity and Born charges with their ground state (18 atoms, 32 k-points, further k-points of its own for the field's response): 32 s on 16 vCPUs (AMD EPYC).", "pydefect, finite-size charge corrections, 24 runs: 2 to 4 s each on 4 vCPUs, summing to 60 s.", "Its runs, timed or not, include those on the perfect crystal, and the semilocal search for the defect's structures."]}}